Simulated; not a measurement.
{"formula": "CrCo5P", "space_group": "P4/mmm", "property": "orbital make-up of the electronic states", "method": {"name": "r²SCAN, with Löwdin's projections of the states", "program": "our DFT code", "known_error": "In our tests on 61 crystals, our DFT code and VASP agreed within 0.05 eV on a centre and 1 point on a share nine times in ten, but another choice of orbitals often changes a share by 10 to 60% of itself, and typically moves a centre by 0.1 eV, or by 0.3 for an early metal's d and 0.7 for a metal's p."}, "notes": ["Our DFT code projects the states on free atoms' orbitals, made orthogonal by Löwdin's method, and our own script averages over energy, so counts and shares are approximate.", "A shell's centre is the mean energy of the middle 80% of its filled states, over all its element's atoms, and its marks are the means around their 10% and 90% points. Its count includes its share of the bonds, so a formally empty shell has one too.", "Energies are from the Fermi level, and states are counted down to −12 eV, or −17 for Cr 3d and P 3p. A shell may have gaps between its marks, so its centre is a mean and needn't be a level. Weight in a distant band can pull a mark far out, and the centre too.", "Densities of states are of both spins, and are converged to about 5%, except beside narrow peaks and in dips. Those at the Fermi level are averaged over about 0.1 eV, so beside a steep edge they take in its tail.", "The rest of the states lies in shells that aren't named, such as most elements' outer s, or in no orbital, as between the atoms. Most metals' empty p shells aren't projected on, so their neighbours' counts and shares take in part of that weight.", "The remaining notes are on the crystal's structure and ground state.", "r²SCAN puts the magnetic metals Cr, Fe and Co too low in energy beside many of their compounds, so one that has been made can seem unstable, most of all where that element is among its competing phases.", "r²SCAN can give a metal moments that are too large, or that the real one lacks, and can choose the wrong order."], "caution": "The crystal's structure or ground state is in some doubt; see the notes after the results.", "structure": {"cell": {"a": 3.589, "c": 5.978}, "sites": [["Cr", "1a", 0, 0, 0], ["Co", "1c", 0.5, 0.5, 0], ["Co", "4i", 0, 0.5, 0.2822], ["P", "1d", 0.5, 0.5, 0.5]], "relaxed_in": "r²SCAN", "starting_structure": "a calculated one from the Alexandria database"}, "values": {"filled_shells": {"Cr 3d": {"electrons_per_atom": 5.0, "centre_eV": -2.84, "lower_mark_eV": -4.6, "upper_mark_eV": -0.9}, "Co 3d": {"electrons_per_atom": 7.9, "centre_eV": -2.33, "lower_mark_eV": -4.5, "upper_mark_eV": -0.7}, "P 3p": {"electrons_per_atom": 3.8, "centre_eV": -5.82, "lower_mark_eV": -7.5, "upper_mark_eV": -2.6}}, "states_at_the_fermi_level_per_eV_per_atom": 0.74, "mean_states_per_eV_per_atom_in_ranges_from_the_fermi_level": {"−1.5 to 0 eV": 1.32, "−0.3 to 0 eV": 0.85, "0 to 0.3 eV": 0.67, "0 to 1.5 eV": 0.97}, "shares_at_the_fermi_level_percent": {"Co 3d": 81, "Cr 3d": 10, "P 3p": 2, "the rest": 6}, "states_at_the_fermi_level_per_eV_per_atom_of_its_element": {"Cr 3d": 0.54, "Co 3d": 0.84, "P 3p": 0.093}}, "ground_state": {"method": "r²SCAN", "program": "our DFT code", "energy_above_hull_meV_per_atom": 226, "magnetic_order": "ferrimagnetic", "kind_of_order_is_decided_in_this_method": false}, "notes_on_the_results": {"notes": ["Within 1.5 eV of the Fermi level the density of states, per eV and atom and averaged over about 0.1 eV, is highest (2.23) at the lower end of that range. Within 1.5 eV of the Fermi level it is lowest (0.65) at +0.10 eV.", "The remaining notes are on the crystal's structure and ground state.", "The magnetic order is undecided, since the lowest states are too close to rank with confidence."]}, "run_times": {"this_property": ["Our DFT code, r²SCAN single point with density of states (7 atoms, 600 k-points, 3,564-point k-mesh for the density of states, spin-polarised): 31 s on 16 vCPUs (AMD EPYC)."]}}